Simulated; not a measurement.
{"formula": "TiCo4In", "space_group": "F-43m", "property": "electric field gradients and quadrupole couplings", "method": {"name": "r²SCAN", "program": "dft", "known_error": "In our tests on 74 crystals, none a known magnet or with a U, 83 quadrupole couplings lay typically 10% from the measured ones, but small ones can be far off, and in four salts with nearly degenerate d orbitals Fe's Mössbauer splittings were mostly 1.6 to 3 times too large."}, "notes": ["The gradients are for atoms at rest. Vzz is the tensor's principal value of largest size. A coupling is the size of eQVzz/h, for the isotope's tabulated quadrupole moment Q (Stone, IAEA, INDC(NDS)-0833, 2021).", "Spin–orbit coupling is left out, which can move the gradients at and beside In. In our tests it moved some heavy elements' by next to nothing, and Bi's in Bi₂Se₃ by over half.", "The gradients are those of the magnetic state, whose order, uneven filling of the orbitals or slight distortion can give a site a gradient or an asymmetry that the structure's symmetry forbids. Where it makes a site's atoms differ, the largest is given. An NQR line leaves out the hyperfine field of that order, which would split it.", "The remaining notes are on the crystal's structure and ground state.", "r²SCAN puts the magnetic metals Cr, Fe and Co too low in energy beside many of their compounds, so one that has been made can seem unstable, most of all where that element is among its competing phases.", "r²SCAN can give a metal moments that are too large, or that the real one lacks, and can choose the wrong order."], "values": {"sites": {"Ti": {"Vzz_1e21_V_per_m2": 0.0}, "Co": {"Vzz_1e21_V_per_m2": -4.86, "asymmetry": 0.0, "Vzz_axis": "along ⟨111⟩", "isotope": "59Co", "quadrupole_coupling_size_MHz": 49.4, "highest_NQR_line_MHz": 10.6}, "In": {"Vzz_1e21_V_per_m2": 0.0}}}, "structure": {"cell": {"a": 6.814}, "sites": [["Ti", "4a", 0, 0, 0], ["Co", "16e", 0.6259, 0.6259, 0.6259], ["In", "4c", 0.25, 0.25, 0.25]], "relaxed_in": "r²SCAN", "starting_structure": "a calculated one from the Alexandria database"}, "ground_state": {"method": "r²SCAN", "program": "dft", "energy_above_hull_meV_per_atom": 61, "magnetic_order": "ferrimagnetic"}, "notes_on_the_results": {"notes": ["Among the atoms of Co, Vzz lies along 4 different directions.", "By Löwdin's projections, Co's d orbitals hold 7.76 electrons, and dxy + dx²−y² − (dxz + dyz)/2 − dz² is +0.05, with z along the axis of Vzz. These counts move charge from anions to cations, so they compare only between sites with like neighbours, and to about 0.03 electron. A positive imbalance makes Vzz more positive, but uneven p orbitals, which aren't counted, often outweigh it."]}, "run_times": {"this_property": ["r²SCAN single point with electric field gradients (6 atoms, 17×17×17 k-mesh, spin-polarised): 32 s on 16 vCPUs (AMD EPYC).", "r²SCAN single point with electric field gradients (6 atoms, 13×13×13 k-mesh, spin-polarised): 57 s on 4 vCPUs (AMD EPYC).", "r²SCAN single point (6 atoms, 10×10×10 k-mesh, spin-polarised): 37 s on 4 vCPUs (AMD EPYC).", "Together these used 15 vCPU-minutes."]}}